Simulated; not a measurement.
{"guest": "Si", "face": "TiN(100)", "about": "Si in place of Ti, from the face inwards. That bears on whether it gathers at the face of a growing film of TiN, or is buried in it.", "method": "Plane-wave PAW DFT in VASP 6.6.1, with its usual datasets at 450 eV. rev-vdW-DF2 made the structures, from the proposals of the learned potential PET-MAD. RPBE, BEEF-vdW and r²SCAN+rVV10 are single points on those, with all lengths scaled to each one's own lattice. The face is an ideal one, in a small cell with no other defect, and energies are electronic unless they say otherwise. The slab is Ti48N48, 10.6 Å thick with its lowest 32 atoms held, in a cell of 0.72 nm² by 24.1 Å. Its k-mesh is 3×3 for structures and 4×4 shifted for energies, which are extrapolated from a Gaussian smearing of 0.2 eV, and have a dipole correction. The slab's runs have no spin, and each state was tested for a magnet from one start in rev-vdW-DF2. Against rev-vdW-DF2's, lengths are +1.1% in RPBE, +0.6% in BEEF-vdW, +0.0% in r²SCAN+rVV10. The guest is counted from solid Si, and the atom that it replaces from solid Ti, which needn't be in equilibrium with this compound.", "search": "One Ti atom was replaced in each of 3 of its planes. At each site, PET-MAD relaxed 32 starts up to 1.5 Å off the site, and DFT the lowest one or two that stayed within 2.4 Å of it and left the other atoms on theirs. Any structure in which whole planes of the film had slid was set aside, even if lower, since these values are for the unfaulted film. The guest may be lower between the atoms, on top of the face, or where a neighbour has filled the site, none of which is sought here, and nor is any barrier.", "known_errors": ["Our check against measurements, mostly quoted ones, had only lone atoms in pure metals, with no halogen and only two on a lattice site. It added the interstitials' zero-point energies. For the deepest H's energy against the enthalpy of solution in the bulk, in 14 cases (H), rev-vdW-DF2 was off by a mean 0.11 eV (24% of their mean size), and by 21% in the changes between them, which met our mark. The first figure is 42% in RPBE, 52% in BEEF-vdW and 23% in r²SCAN+rVV10. For the face's state against the deepest, beside the enthalpy of segregation, in 15 cases (C, S, Si and H), rev-vdW-DF2 was off by a mean 0.29 eV (23% of their mean size), and by 56% in the changes between them, which missed our mark. The first figure is 25% in RPBE, 25% in BEEF-vdW and 30% in r²SCAN+rVV10. Those on a lattice site were off by 0.70 eV (50%) and 0.75 eV (79%), against measurements that we had marked beforehand as weak.", "In random samples, the differences between a case's states and tops moved by a mean 0.01 eV (1% of their mean size) and at most 0.10 eV, in 174 cases, with two more k-points each way in rev-vdW-DF2. Lone atoms' formation energies then moved by a mean 0.01 eV (1% of their mean size) and at most 0.14 eV, in 171 cases. The Bader charges' grid wasn't tested.", "Our DFT code, a second code with its own datasets, differed on the energies between states and tops by a mean 0.02 eV (1% of their mean size) and at most 0.14 eV, in 122 cases, and in r²SCAN+rVV10 by a mean 0.02 eV (1% of their mean size) and at most 0.15 eV, in 122 cases. It didn't repeat the formation energies.", "On lattice sites, a larger slab moved those differences in rev-vdW-DF2 by a mean 0.11 eV (13% of their mean size) and at most 0.53 eV, in 18 cases, and the formation energies by a mean 0.09 eV (5% of their mean size) and at most 0.59 eV, in 20 cases.", "Between the atoms, a larger slab moved those differences in rev-vdW-DF2 by a mean 0.08 eV (4% of their mean size) and at most 0.37 eV, in 9 cases, and the formation energies by a mean 0.05 eV (4% of their mean size) and at most 0.20 eV, in 9 cases.", "With three times the starts, on the same potential, 1 of 119 states and 1 of 15 tops were new or over 0.05 eV lower."], "sites": [{"site_under_the_outermost_atoms_Å": 0.2, "the_guest_lies": "in the site", "formation_energy_eV": {"rev-vdW-DF2": 3.57, "RPBE": 3.48, "BEEF-vdW": 3.54, "r²SCAN+rVV10": 3.84, "range": "0.36 eV, 10% of their mean size", "signs": "agree"}, "energy_over_that_at_4.2_Å_eV": {"signs": "agree"}, "in_rev-vdW-DF2": {"move_off_the_site_Å": 0.01, "height_over_the_clean_face's_outermost_atoms_Å": -0.18, "nearest_neighbours_Å": {"N": [1.84, 1.99, 1.99, 1.99, 1.99]}, "bader_charge_e": 2.56, "largest_move_of_a_film_atom_Å": 0.14, "it_and_its_neighbours_Å": "Si 0.00 0.00 -0.18; N 0.00 0.00 -2.02; N 0.00 -1.98 -0.05; N -1.99 0.00 -0.05; N 1.99 0.00 -0.05; N 0.00 1.99 -0.05"}}, {"site_under_the_outermost_atoms_Å": 2.2, "the_guest_lies": "in the site", "formation_energy_eV": {"rev-vdW-DF2": 4.01, "RPBE": 3.85, "BEEF-vdW": 3.89, "r²SCAN+rVV10": 4.26, "range": "0.41 eV, 10% of their mean size", "signs": "agree"}, "energy_over_that_at_4.2_Å_eV": {"signs": "agree"}, "in_rev-vdW-DF2": {"move_off_the_site_Å": 0.03, "height_over_the_clean_face's_outermost_atoms_Å": -2.17, "nearest_neighbours_Å": {"N": [1.89, 1.93, 1.98, 1.98, 1.98, 1.98]}, "bader_charge_e": 2.84, "largest_move_of_a_film_atom_Å": 0.28, "it_and_its_neighbours_Å": "Si 0.00 0.00 -2.17; N 0.00 0.00 -0.28; N 0.00 0.00 -4.10; N 1.98 0.00 -2.16; N 0.00 -1.98 -2.16; N -1.98 0.00 -2.16; N 0.00 1.98 -2.16"}}, {"site_under_the_outermost_atoms_Å": 4.2, "the_guest_lies": "in the site", "formation_energy_eV": {"rev-vdW-DF2": 3.86, "RPBE": 3.72, "BEEF-vdW": 3.76, "r²SCAN+rVV10": 4.12, "range": "0.40 eV, 10% of their mean size", "signs": "agree"}, "in_rev-vdW-DF2": {"move_off_the_site_Å": 0.07, "height_over_the_clean_face's_outermost_atoms_Å": -4.31, "nearest_neighbours_Å": {"N": [1.91, 1.96, 1.96, 1.96, 1.96, 2.0]}, "bader_charge_e": 2.86, "largest_move_of_a_film_atom_Å": 0.17, "it_and_its_neighbours_Å": "Si 0.00 0.00 -4.31; N 0.00 0.00 -6.22; N 1.96 0.00 -4.29; N 0.00 -1.96 -4.29; N 0.00 1.96 -4.29; N -1.96 0.00 -4.29; N 0.00 0.00 -2.31"}}], "doubts": ["Some of these results are doubtful; see the notes after them."], "notes_on_the_results": {"doubts": ["The state at 2.2 Å may be a magnet, as its test with spin gave no usable energy.", "The state at 4.2 Å may be a magnet, as its test with spin gave no usable energy."]}, "run_times": ["rev-vdW-DF2 single points on a crystal at several volumes in VASP, 3 runs (2 atoms): 395 to 539 s each on 16 vCPUs (AMD EPYC).", "RPBE single points on a crystal at several volumes in VASP, 3 runs (2 atoms): 23 to 63 s each on 16 vCPUs (AMD EPYC).", "BEEF-vdW single points on a crystal at several volumes in VASP, 3 runs (2 atoms): 395 to 542 s each on 16 vCPUs (AMD EPYC).", "r²SCAN+rVV10 single points on a crystal at several volumes in VASP, 3 runs (2 atoms): 128 to 367 s each on 16 vCPUs (AMD EPYC).", "a search with the learned potential PET-MAD, 4 runs (96 atoms): 50 to 114 s each on 16 vCPUs (AMD EPYC).", "rev-vdW-DF2 relaxation of a slab in VASP, with the learned potential PET-MAD choosing the steps, 5 runs (96 atoms): 1,621 to 4,215 s each on 16 vCPUs (AMD EPYC, Intel Xeon).", "rev-vdW-DF2 single point on a slab in VASP, with Bader's charges by critic2, 4 runs (96 atoms): 1,245 to 1,313 s each on 16 vCPUs (AMD EPYC, Intel Xeon).", "RPBE, BEEF-vdW and r²SCAN+rVV10 single points on a slab in VASP, 4 runs (96 atoms): 4,201 to 7,040 s each on 16 vCPUs (AMD EPYC, Intel Xeon).", "rev-vdW-DF2 test for spin in VASP, 4 runs (96 atoms): 7,684 to 24,228 s each on 16 vCPUs (AMD EPYC, Intel Xeon)."]}